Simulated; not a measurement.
{"formula": "NiRhAu2", "space_group": "P4mm", "property": "orbital make-up of the electronic states", "method": {"name": "r²SCAN, with Löwdin's projections of the states", "program": "our DFT code", "known_error": "In our tests on 61 crystals, our DFT code and VASP agreed within 0.05 eV on a centre and 1 point on a share nine times in ten, but another choice of orbitals often changes a share by 10 to 60% of itself, and typically moves a centre by 0.1 eV, or by 0.3 for an early metal's d and 0.7 for a metal's p."}, "notes": ["Our DFT code projects the states on free atoms' orbitals, made orthogonal by Löwdin's method, and our own script averages over energy, so counts and shares are approximate.", "A shell's centre is the mean energy of the middle 80% of its filled states, over all its element's atoms, and its marks are the means around their 10% and 90% points. Its count includes its share of the bonds, so a formally empty shell has one too.", "Energies are from the Fermi level, and states are counted down to −12 eV. A shell may have gaps between its marks, so its centre is a mean and needn't be a level. Weight in a distant band can pull a mark far out, and the centre too.", "Densities of states are of both spins, and are converged to about 5%, except beside narrow peaks and in dips. Those at the Fermi level are averaged over about 0.1 eV, so beside a steep edge they take in its tail.", "The rest of the states lies in shells that aren't named, such as most elements' outer s, or in no orbital, as between the atoms. Most metals' empty p shells aren't projected on, so their neighbours' counts and shares take in part of that weight.", "These states are calculated without spin–orbit coupling, which would split Au 5d.", "The remaining notes are on the crystal's structure and ground state.", "The magnetic orders were compared without spin–orbit coupling, which is strong on Rh, and can change which is lowest.", "r²SCAN can give a metal moments that are too large, or that the real one lacks, and can choose the wrong order."], "caution": "The crystal's structure or ground state is in some doubt; see the notes after the results.", "values": {"filled_shells": {"Ni 3d": {"electrons_per_atom": 8.7, "centre_eV": -2.02, "lower_mark_eV": -4.2, "upper_mark_eV": -0.6}, "Rh 4d": {"electrons_per_atom": 8.3, "centre_eV": -2.56, "lower_mark_eV": -5.0, "upper_mark_eV": -0.6}, "Au 5d": {"electrons_per_atom": 9.7, "centre_eV": -4.46, "lower_mark_eV": -6.4, "upper_mark_eV": -2.2}}, "states_at_the_fermi_level_per_eV_per_atom": 0.62, "mean_states_per_eV_per_atom_in_ranges_from_the_fermi_level": {"−1.5 to 0 eV": 1.31, "−0.3 to 0 eV": 0.63, "0 to 0.3 eV": 0.6, "0 to 1.5 eV": 0.52}, "shares_at_the_fermi_level_percent": {"Rh 4d": 38, "Ni 3d": 32, "Au 5d": 11, "the rest": 19}, "states_at_the_fermi_level_per_eV_per_atom_of_its_element": {"Ni 3d": 0.78, "Rh 4d": 0.95, "Au 5d": 0.13}}, "structure": {"cell": {"a": 2.798, "c": 7.651}, "sites": [["Ni", "1a", 0, 0, 0], ["Rh", "1b", 0.5, 0.5, 0.2016], ["Au", "1a", 0, 0, 0.4711], ["Au", "1b", 0.5, 0.5, 0.7616]], "relaxed_in": "r²SCAN", "starting_structure": "a calculated one from the Alexandria database"}, "ground_state": {"method": "r²SCAN", "program": "our DFT code", "energy_above_hull_meV_per_atom": 66, "magnetic_order": "ferromagnetic", "kind_of_order_is_decided_in_this_method": false}, "notes_on_the_results": {"notes": ["Within 1.5 eV of the Fermi level the density of states, per eV and atom and averaged over about 0.1 eV, is highest (1.84) at −1.35 eV. Within 1.5 eV of the Fermi level it is lowest (0.27) at the upper end of that range.", "The remaining notes are on the crystal's structure and ground state.", "The magnetic order is undecided, since the lowest states are too close to rank with confidence."]}, "run_times": {"this_property": ["Our DFT code, r²SCAN single point with density of states (4 atoms, 845 k-points, 4,761-point k-mesh for the density of states, spin-polarised): 1.9 min on 4 vCPUs (Intel Xeon)."]}}